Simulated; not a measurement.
{"formula": "Si", "space_group": "Fd-3m", "property": "relaxed structure and ground state", "method": {"name": "HSEsol", "program": "dft", "in_general": "The crystal is relaxed with density functional theory in a plane-wave PAW code, using HSEsol, a hybrid of PBEsol with a quarter of exact exchange at short range, with spin. DFT starts from a learned potential's guess (PET-MAD or PET-OMat) where that lies near the starting structure, and from the starting structure too where the guess goes far. A few collinear magnetic orders are tried wherever a moment survives, and the relaxation keeps the starting symmetry unless such an order lowers it. All this is at 0 K, for perfectly ordered crystals, without zero-point energy, spin–orbit coupling, a Hubbard U or long-range dispersion forces. Here r²SCAN relaxes each crystal first and searches its magnetic orders. HSEsol then relaxes it again on a coarser k-mesh, and its energy is corrected to the usual mesh by the change that r²SCAN shows between the two. In HSE06, where we tested it, that leaves an error of about 2 meV per atom in an insulator, and up to 20 in a metal. Where both functionals give a crystal no moments and a gap of over 0.15 eV, and r²SCAN shows that the coarser mesh displaces its structure, that is corrected in the same way.", "caveats": ["HSEsol keeps HSE06's screening length, which HSE06's authors chose partly by its agreement with 13 solids' measured band gaps, and this crystal may have been among them."]}, "values": {"volume_Å3_per_atom": 19.88, "density_g_per_cm3": 2.35, "formation_energy_eV_per_atom": 0.0, "band_gap_eV": 1.04, "least_direct_gap_eV": 3.29, "magnetic_order": "none"}, "structure": {"origin_choice": 2, "cell": {"a": 5.418}, "sites": [["Si", "8a", 0.125, 0.125, 0.125]], "relaxed_in": "HSEsol", "starting_structure": "a measured one from the Crystallography Open Database", "before_relaxation": {"space_group": "Fd-3m", "origin_choice": 2, "cell": {"a": 5.431}, "sites": [["Si", "8a", 0.125, 0.125, 0.125]]}}, "measured": ["Measured at an unlisted temperature: a = 5.431 Å (Nyman et al., Journal of the American Chemical Society, 2009; COD 4104917). The relaxed volume is 0.7% smaller."], "notes_on_the_results": {"notes": ["Relaxed Si: space group Fd-3m, 2 atoms in the primitive cell, 19.88 Å³ per atom, 2.35 g/cm³", "Neighbours: Si has 4 Si at 2.35 Å [tetrahedron].", "Formation energy: 0.000 eV per atom, from Si (space group Fd-3m).", "Magnetism: no moments.", "r²SCAN had relaxed the crystal to 20.17 Å³ per atom.", "Band gap (HSEsol): 1.04 eV, indirect, from Γ to a point near k = (0.86, 0, 0). The least direct gap is 3.29 eV, at Γ. On this structure r²SCAN's gap is 0.75 eV, and its least direct gap is 2.75 eV. Here k is in the reciprocal axes of the conventional cell."]}, "run_times": {"this_calculation": ["r²SCAN single point, 4 runs (2 atoms): from 1 s (6×6×6 k-mesh, spin-polarised) to 3 s (1,024 k-points) on 4 vCPUs (Intel Xeon), summing to 7 s.", "r²SCAN relaxation (2 atoms, 432 k-points, 3 steps): 2 s on 4 vCPUs (Intel Xeon).", "HSEsol relaxation (2 atoms, 6×6×6 k-mesh, 4 steps): 6 s on 16 vCPUs (Intel Xeon).", "r²SCAN single point with band energies, 2 runs (2 atoms, 8×8×8 k-mesh): 1 s (bands at 109 k-points) and 2 s (bands at 8 k-points) on 4 vCPUs (Intel Xeon).", "HSEsol single point with band energies (2 atoms, 7×7×7 k-mesh, bands at 2 k-points): 3 s on 16 vCPUs (Intel Xeon).", "Together these used 3.2 vCPU-minutes."]}}